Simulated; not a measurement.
{"formula": "ZrCu12", "space_group": "I4/mmm", "property": "vacancy", "of": {"defect": "Cu vacancy", "site": ["Cu", "8f", 0.25, 0.25, 0.25], "charge": 0}, "method": {"name": "r²SCAN supercell, relaxed in a fixed cell", "program": "dft", "known_error": "In 25 pure metals the vacancy's energy was 0.3 eV from the measured one on average and up to 1.1 eV off; no alloy or metallic compound was checked, and of magnetic compounds only two oxides, whose O vacancies were 0.3 and 0.9 eV too high."}, "notes": ["It is in a supercell of 52 atoms that repeats every 9.4 Å.", "An element's sites are numbered in the order in which the structure lists them."], "caution": "Some of these results are doubtful; see the notes after them.", "values": {"formation_energy_with_its_atom_put_in_its_element_eV": 0.9, "the_same_with_no_atom_moved_eV": 1.11, "element_as": "fcc Cu (space group Fm-3m)", "change_of_net_moment_muB": 0.0}, "structure": {"cell": {"a": 8.308, "c": 4.71}, "sites": [["Zr", "2a", 0, 0, 0], ["Cu", "8f", 0.25, 0.25, 0.25], ["Cu", "8i", 0.3534, 0, 0], ["Cu", "8j", 0.2846, 0.5, 0]], "relaxed_in": "r²SCAN", "starting_structure": "a calculated one from the Alexandria database"}, "ground_state": {"method": "r²SCAN", "program": "dft", "energy_above_hull_meV_per_atom": 53, "magnetic_order": "none"}, "notes_on_the_results": {"notes": ["Of the sites that DFT relaxed, the cheapest is Cu1.", "Relaxing moves the nearest atoms: 10 Cu by 0.01 to 0.14 Å inwards.", "A learned potential (PET-OMat) gave DFT its first guesses, and found no other low minimum by pushing the atoms around this vacancy. Also relaxed: Cu2, 0.18 eV higher (its largest move is Cu's 0.19 Å); Cu3, 0.27 eV higher (its largest move is Cu's 0.15 Å). That comparison is only on the relaxation's coarser k-points.", "The crystal lies above a mixture that has elemental Cu, so Cu's chemical potential in it may be above the element's, which would raise the energy by as much."]}, "run_times": {"this_property": ["The learned potential PET-OMat, relaxations of a supercell with a vacancy (51 atoms, 3 defect positions): 33 s on 16 vCPUs (Intel Xeon).", "r²SCAN relaxation in a fixed cell, 4 runs (3×3×3 k-mesh, 4 steps): from 30 s (52 atoms) to 45 s (51 atoms) on 16 vCPUs, summing to 2.4 min.", "r²SCAN single point, 10 runs (51 atoms): from 27 s (3×3×3 k-mesh) to 99 s (6×6×6 k-mesh) on 16 vCPUs, summing to 9.1 min.", "r²SCAN single point, 2 runs (13 atoms): 9 s (108 k-points) and 33 s (864 k-points) on 4 vCPUs (Intel Xeon).", "Together these used 3.2 vCPU-hours.", "Its runs, timed or not, include those on the perfect crystal, but not any shared ones behind its element's energy."]}}